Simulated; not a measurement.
{"formula": "La5NSe4", "space_group": "I4/mmm", "property": "Bader charges", "method": {"name": "r²SCAN+rVV10, with Bader's analysis of the density", "program": "our DFT code", "known_error": "In our tests on over 100 crystals, our DFT code's and VASP's mean charges of an element differed by 0.01 e in the median, and by about 0.3 e at most, in perchlorates, where our DFT code's match a calculation with all the electrons."}, "notes": ["Sites are numbered by element in the order of the structure's list, and are given only where an element's atoms differ by 0.05 e or more.", "A Bader charge is not an oxidation state: in a salt it's usually smaller, and in an alloy it also counts how the atoms share the space.", "Our own script averages the atoms' charges, and gives any maximum of the density on a bond between two like atoms of a non-metal or metalloid to those atoms.", "Electrons between the atoms, as in an electride, count as an atom's unless the density has a maximum there."], "values": {"mean_charges_e": {"La": 1.54, "N": -1.85, "Se": -1.47}, "charges_of_unlike_sites_e": {"La1": 1.49, "La2": 1.55, "La3": 1.56}, "mean_basin_volumes_Å3": {"La": 23.3, "N": 20.1, "Se": 31.9}}, "structure": {"cell": {"a": 4.22, "c": 29.685}, "sites": [["La", "2a", 0, 0, 0], ["La", "4e", 0, 0, 0.202], ["La", "4e", 0, 0, 0.418], ["N", "2b", 0, 0, 0.5], ["Se", "4e", 0, 0, 0.0996], ["Se", "4e", 0, 0, 0.306]], "relaxed_in": "r²SCAN+rVV10", "starting_structure": "a calculated one from the Alexandria database"}, "ground_state": {"method": "r²SCAN+rVV10", "program": "our DFT code", "energy_above_hull_meV_per_atom": 83, "magnetic_order": "none"}, "run_times": {"this_property": ["Our DFT code, r²SCAN+rVV10 single point with Bader charges (10 atoms, 324 k-points): 50 s on 4 vCPUs (Intel Xeon)."]}}